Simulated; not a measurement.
{"formula": "Pd5InAs", "space_group": "P4/mmm", "property": "vacancy", "of": {"defect": "As vacancy", "charge": 0}, "method": {"name": "r²SCAN supercell, relaxed in a fixed cell", "program": "dft", "known_error": "In 25 pure metals the vacancy's energy was 0.3 eV from the measured one on average and up to 1.1 eV off; no alloy or metallic compound was checked, and of magnetic compounds only two oxides, whose O vacancies were 0.3 and 0.9 eV too high."}, "notes": ["It is in a supercell of 56 atoms that repeats every 10.7 Å.", "In the compound the chemical potential of As is at most its element's, and wherever it is lower, the vacancy costs less by as much."], "caution": "Some of these results are doubtful; see the notes after them.", "values": {"formation_energy_with_its_atom_put_in_its_element_eV": 3.17, "the_same_with_no_atom_moved_eV": 3.32, "element_as": "black As (space group Cmce, not its usual form)", "change_of_net_moment_muB": 0.0}, "structure": {"cell": {"a": 4.01, "c": 7.035}, "sites": [["Pd", "1a", 0, 0, 0], ["Pd", "4i", 0, 0.5, 0.2881], ["In", "1c", 0.5, 0.5, 0], ["As", "1b", 0, 0, 0.5]], "relaxed_in": "r²SCAN", "starting_structure": "a calculated one from the Materials Project"}, "ground_state": {"method": "r²SCAN", "program": "dft", "energy_above_hull_meV_per_atom": 0, "magnetic_order": "none"}, "notes_on_the_results": {"notes": ["Relaxing moves the nearest atoms: 8 Pd by 0.06 Å inwards.", "The defect shifts the Fermi level of so small a cell, so the energy can lie 0.5 eV above a lone defect's.", "A learned potential (PET-OMat) gave DFT its first guess, and found no other low minimum by pushing the atoms around this vacancy."]}, "run_times": {"this_property": ["The learned potential PET-OMat, relaxations of a supercell with a vacancy (55 atoms, 1 defect position): 42 s on 16 vCPUs (AMD EPYC).", "r²SCAN relaxation in a fixed cell, 2 runs (16 k-points, 4 steps): 34 s (56 atoms) and 35 s (55 atoms) on 16 vCPUs (Intel Xeon).", "r²SCAN single point, 3 runs (55 atoms): from 25 s (16 k-points, spin-polarised) to 75 s (192 k-points) on 16 vCPUs (Intel Xeon), summing to 2.3 min.", "r²SCAN single point, 3 runs: from 8 s (7 atoms, 128 k-points) to 46 s (55 atoms, 16 k-points) on 4 vCPUs (Intel Xeon), summing to 81 s.", "Together these used 71 vCPU-minutes.", "Its runs, timed or not, include those on the perfect crystal, but not any shared ones behind its element's energy."]}}